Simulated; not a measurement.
{"material": "amorphous ZrO₂ on GaAs", "family": "amorphous insulators on silicon, germanium and other cubic channels", "design": {"channel": "GaAs", "host": "Zr", "guest": null, "share": 0.5, "nitrogen": 0}, "what": "one periodic stack of amorphous ZrO₂ and GaAs(001), with two interfaces", "formula": "Ga48Zr42As40O96", "method": "A stack is periodic, with two abrupt interfaces on GaAs(001), and has no native oxide, interlayer, hydrogen or fixed charge. Both of the channel's faces end in Ga. The insulator has just enough extra anions to take the electrons of the faces' cut bonds. The insulator was melted and quenched between the faces by the learned potential PET-MAD, with every mass set to 25 u, under restraints that keep the channel whole, its back bonds free of anions, the anions apart and the film unpolarised. Then r²SCAN relaxed it for up to about eight steps at one k-point, with the channel's inner planes held, and lined up the two sides by the potentials at their atoms. The insulator's edges are medians over 6 cells of the glass alone, which PET-MAD quenched and r²SCAN relaxed. They are from PBE0 with 1/ε∞ of exact exchange, in one snapshot of PET-MAD's zero-point and 300 K vibrations. The channel's edges are HSE06's at r²SCAN's lattice, with the valence edge raised as spin–orbit coupling raises r²SCAN's. The code is our DFT code, but for the channel's lattice and spin–orbit shift and the glass's ε∞, which are VASP's.", "check_against_measurements": {"summary": "This method failed its check, against internal photoemission from one group on 12 channels and photoemission from seven groups on silicon. Between channels, a change in the insulator's conduction edge over the channel's valence edge was 0.68 eV off (root mean square), where 0.5 was allowed and predicting no change gives 0.70. A change of insulator was 0.69 eV off for electrons, against 0.64, and 0.87 for holes, against 0.92. Without silica, both were about twice as far off as predicting no change. Against internal photoemission, the conduction edges of insulators other than silica lay 0.5 eV too low on silicon, on average, and 0.5 eV too high on germanium. Barriers for holes were 0.7 eV too high on average, and Al₂O₃'s and HfO₂'s on silicon 0.9 to 2.3 eV too high. Nine of the alloy channels weren't compared, SiGe among them. The channel's gap, which the barrier for electrons subtracts, is unchecked, as are the density, the permittivity and the bonds.", "properties": {}}, "caveats": ["The potential feels no long-range field, and it sets where the ions near the interface end up, and so the interface's dipole. Melting eight pairs again in r²SCAN moved their mean barriers by up to 0.7 eV, and the standard errors leave that out.", "A stack has a gap if r²SCAN gives it over 0.3 eV at its one k-point. The others are averaged in, and the mean is unsound if they are the majority.", "By our own rule, a cell is partly crystallised if its cations' strongest Bragg peak is over half a perfect crystal's. Glassy ones have 0.15 to 0.4 of it, and some lie between.", "The hybrid's gaps of these glasses can miss those of real films by about 2 eV either way. Silica's is 9.9 eV against a measured 8.9 (Afanas'ev and Stesmans, 2000)."], "this_stack": {"electron_barrier_ev": 1.459, "hole_barrier_ev": 2.758, "r2scan_gap_at_one_k_point_ev": 1.768}, "mean_of_all_stacks": {"electron_barrier_ev": 1.472, "hole_barrier_ev": 2.744, "percent_with_a_gap": 100.0}, "partly_crystallised": false, "strongest_bragg_peak_of_the_cations": 0.297, "mean_atom_of_the_channel_faces": {"bonds_to_insulator_anions": 2.062, "bonds_to_insulator_cations": 0.0, "bonds_along_the_face": 0.0, "share_with_under_four_bonds": 0.0}, "largest_force_left_ev_angstrom": 0.037, "quench_ps": 13.8, "structure_from_learned_potential": {"lattice_angstrom": [[11.336, 0.0, 0.0], [0.0, 11.336, 0.0], [0.0, 0.0, 30.45]], "sites_fractional": [["Ga", 0.971, 0.9563, 0.468], ["Ga", 0.2522, 0.2478, 0.4626], ["Ga", 0.9531, 0.4744, 0.4689], ["Ga", 0.2409, 0.7447, 0.4752], ["Ga", 0.5434, 0.0338, 0.4592], ["Ga", 0.7464, 0.2528, 0.4576], ["Ga", 0.4817, 0.4781, 0.4668], ["Ga", 0.7449, 0.756, 0.4585], ["As", 0.1137, 0.3757, 0.4238], ["As", 0.3763, 0.1204, 0.4186], ["As", 0.1227, 0.8643, 0.4224], ["As", 0.3757, 0.6313, 0.4248], ["As", 0.6173, 0.3775, 0.4159], ["As", 0.8829, 0.1188, 0.4214], ["As", 0.6265, 0.8813, 0.4132], ["As", 0.8743, 0.6233, 0.4187], ["Ga", 0.0017, 0.249, 0.3735], ["Ga", 0.2475, 0.9945, 0.3737], ["Ga", 0.0016, 0.7467, 0.3724], ["Ga", 0.2477, 0.5036, 0.3765], ["Ga", 0.496, 0.2486, 0.371], ["Ga", 0.7567, 0.005, 0.3709], ["Ga", 0.4962, 0.7483, 0.3728], ["Ga", 0.7484, 0.5007, 0.3719], ["As", 0.125, 0.125, 0.3258], ["As", 0.375, 0.375, 0.3258], ["As", 0.125, 0.625, 0.3258], ["As", 0.375, 0.875, 0.3258], ["As", 0.625, 0.125, 0.3258], ["As", 0.875, 0.375, 0.3258], ["As", 0.625, 0.625, 0.3258], ["As", 0.875, 0.875, 0.3258], ["Ga", 0.0, 0.0, 0.2792], ["Ga", 0.25, 0.25, 0.2792], ["Ga", 0.0, 0.5, 0.2792], ["Ga", 0.25, 0.75, 0.2792], ["Ga", 0.5, 0.0, 0.2792], ["Ga", 0.75, 0.25, 0.2792], ["Ga", 0.5, 0.5, 0.2792], ["Ga", 0.75, 0.75, 0.2792], ["As", 0.125, 0.375, 0.2327], ["As", 0.375, 0.125, 0.2327], ["As", 0.125, 0.875, 0.2327], ["As", 0.375, 0.625, 0.2327], ["As", 0.625, 0.375, 0.2327], ["As", 0.875, 0.125, 0.2327], ["As", 0.625, 0.875, 0.2327], ["As", 0.875, 0.625, 0.2327], ["Ga", 0.0, 0.25, 0.1861], ["Ga", 0.25, 0.0, 0.1861], ["Ga", 0.0, 0.75, 0.1861], ["Ga", 0.25, 0.5, 0.1861], ["Ga", 0.5, 0.25, 0.1861], ["Ga", 0.75, 0.0, 0.1861], ["Ga", 0.5, 0.75, 0.1861], ["Ga", 0.75, 0.5, 0.1861], ["As", 0.125, 0.125, 0.1396], ["As", 0.375, 0.375, 0.1396], ["As", 0.125, 0.625, 0.1396], ["As", 0.375, 0.875, 0.1396], ["As", 0.625, 0.125, 0.1396], ["As", 0.875, 0.375, 0.1396], ["As", 0.625, 0.625, 0.1396], ["As", 0.875, 0.875, 0.1396], ["Ga", 0.0046, 0.9997, 0.0923], ["Ga", 0.2501, 0.2561, 0.0922], ["Ga", 0.0079, 0.4958, 0.0914], ["Ga", 0.251, 0.7478, 0.0892], ["Ga", 0.4966, 0.003, 0.0949], ["Ga", 0.7534, 0.2551, 0.0926], ["Ga", 0.5015, 0.4941, 0.0887], ["Ga", 0.7533, 0.748, 0.0961], ["As", 0.1435, 0.3888, 0.0431], ["As", 0.398, 0.1451, 0.048], ["As", 0.1384, 0.8898, 0.0397], ["As", 0.3693, 0.6133, 0.0403], ["As", 0.6455, 0.3787, 0.0384], ["As", 0.8877, 0.1368, 0.0487], ["As", 0.6222, 0.8705, 0.0539], ["As", 0.8907, 0.6447, 0.0484], ["Ga", 0.0425, 0.2421, 0.0012], ["Ga", 0.2658, 0.0406, 0.0], ["Ga", 0.9727, 0.8032, 0.9987], ["Ga", 0.268, 0.5049, 0.9756], ["Ga", 0.5536, 0.2238, 0.9905], ["Ga", 0.7433, 0.0096, 0.0159], ["Ga", 0.5183, 0.7328, 0.0059], ["Ga", 0.7592, 0.5427, 0.0], ["O", 0.3737, 0.0557, 0.9504], ["O", 0.5886, 0.2898, 0.7369], ["Zr", 0.0005, 0.5971, 0.9143], ["O", 0.8855, 0.4666, 0.6972], ["O", 0.6532, 0.3425, 0.8301], ["Zr", 0.7285, 0.4015, 0.7277], ["O", 0.3522, 0.7084, 0.6737], ["O", 0.4384, 0.8932, 0.875], ["O", 0.018, 0.9484, 0.5263], ["O", 0.2068, 0.1755, 0.514], ["Zr", 0.6089, 0.1155, 0.5557], ["Zr", 0.8848, 0.1025, 0.7686], ["Zr", 0.4273, 0.0242, 0.8296], ["O", 0.2106, 0.5245, 0.6235], ["O", 0.1063, 0.3167, 0.7875], ["Zr", 0.1714, 0.7139, 0.8047], ["O", 0.8083, 0.7131, 0.724], ["Zr", 0.972, 0.2029, 0.8982], ["Zr", 0.6854, 0.6583, 0.9129], ["Zr", 0.4867, 0.5946, 0.7046], ["O", 0.0849, 0.0663, 0.603], ["Zr", 0.5283, 0.9661, 0.9291], ["O", 0.1421, 0.2505, 0.8843], ["Zr", 0.1112, 0.2155, 0.5653], ["Zr", 0.9443, 0.6094, 0.7353], ["Zr", 0.5118, 0.6553, 0.8109], ["O", 0.9551, 0.2803, 0.9533], ["Zr", 0.1937, 0.416, 0.7471], ["O", 0.6533, 0.4848, 0.8979], ["O", 0.6521, 0.6535, 0.4893], ["O", 0.1489, 0.876, 0.6506], ["O", 0.0937, 0.6941, 0.8656], ["O", 0.3277, 0.3494, 0.7817], ["Zr", 0.9523, 0.3164, 0.6715], ["O", 0.9684, 0.5067, 0.5304], ["O", 0.5297, 0.9703, 0.5146], ["O", 0.6531, 0.7595, 0.7945], ["O", 0.3025, 0.9738, 0.5923], ["Zr", 0.3987, 0.107, 0.6271], ["O", 0.9811, 0.7269, 0.7862], ["O", 0.3223, 0.3629, 0.9525], ["O", 0.4903, 0.1741, 0.7976], ["O", 0.7059, 0.2721, 0.5677], ["Zr", 0.5044, 0.3607, 0.7941], ["O", 0.6198, 0.4887, 0.6772], ["O", 0.4643, 0.8128, 0.9565], ["Zr", 0.7139, 0.8599, 0.7178], ["Zr", 0.8032, 0.4587, 0.8467], ["Zr", 0.3897, 0.847, 0.7186], ["O", 0.8977, 0.8769, 0.8596], ["O", 0.6466, 0.1467, 0.4877], ["O", 0.9635, 0.8666, 0.6031], ["O", 0.9146, 0.1434, 0.6549], ["O", 0.2026, 0.3902, 0.5508], ["Zr", 0.1843, 0.6974, 0.6511], ["Zr", 0.6265, 0.6282, 0.5517], ["O", 0.3298, 0.6982, 0.8364], ["Zr", 0.6933, 0.1838, 0.8577], ["O", 0.6329, 0.6385, 0.9788], ["Zr", 0.8577, 0.3644, 0.5556], ["O", 0.743, 0.1052, 0.8064], ["O", 0.8531, 0.2817, 0.858], ["O", 0.7162, 0.4915, 0.5847], ["Zr", 0.1274, 0.5507, 0.558], ["O", 0.503, 0.4826, 0.5279], ["O", 0.6419, 0.0527, 0.7065], ["O", 0.1536, 0.8896, 0.8263], ["O", 0.0504, 0.6536, 0.6871], ["O", 0.2731, 0.8483, 0.5216], ["O", 0.1317, 0.3465, 0.6889], ["O", 0.0162, 0.0256, 0.9113], ["O", 0.5789, 0.1848, 0.628], ["O", 0.8199, 0.4916, 0.7802], ["O", 0.835, 0.8697, 0.4888], ["O", 0.4723, 0.4946, 0.838], ["O", 0.9813, 0.3595, 0.6082], ["O", 0.8007, 0.6483, 0.8598], ["O", 0.814, 0.9395, 0.6697], ["O", 0.3707, 0.3535, 0.4807], ["Zr", 0.231, 0.238, 0.824], ["O", 0.0214, 0.0194, 0.7228], ["O", 0.1448, 0.7196, 0.5853], ["Zr", 0.8266, 0.784, 0.8111], ["O", 0.9786, 0.7847, 0.9363], ["O", 0.2679, 0.2363, 0.6091], ["O", 0.684, 0.8581, 0.9183], ["O", 0.9553, 0.2288, 0.5377], ["O", 0.8583, 0.2548, 0.7353], ["O", 0.7444, 0.7568, 0.5663], ["O", 0.3919, 0.2259, 0.6829], ["Zr", 0.6249, 0.3732, 0.6225], ["O", 0.2242, 0.8359, 0.7489], ["Zr", 0.4293, 0.8809, 0.5573], ["O", 0.8203, 0.9261, 0.766], ["Zr", 0.3794, 0.3519, 0.548], ["O", 0.5287, 0.2757, 0.934], ["O", 0.4647, 0.9548, 0.7668], ["O", 0.8543, 0.9172, 0.9856], ["Zr", 0.8435, 0.9401, 0.9185], ["O", 0.182, 0.6153, 0.5034], ["O", 0.4126, 0.6858, 0.7569], ["Zr", 0.4708, 0.4276, 0.9033], ["O", 0.1308, 0.5696, 0.7657], ["O", 0.1694, 0.1563, 0.973], ["O", 0.4496, 0.1939, 0.5573], ["O", 0.7535, 0.299, 0.6623], ["O", 0.7978, 0.1044, 0.9054], ["O", 0.3676, 0.309, 0.8674], ["O", 0.5235, 0.9905, 0.5982], ["Zr", 0.9979, 0.9776, 0.6559], ["Zr", 0.2939, 0.3778, 0.6506], ["Zr", 0.4877, 0.1272, 0.7296], ["Zr", 0.1409, 0.9026, 0.5739], ["O", 0.9633, 0.4728, 0.8719], ["O", 0.8252, 0.3752, 0.4872], ["O", 0.1284, 0.5575, 0.9535], ["O", 0.5712, 0.5167, 0.7609], ["O", 0.2324, 0.8352, 0.9229], ["O", 0.5404, 0.6896, 0.8774], ["O", 0.7572, 0.0351, 0.5858], ["O", 0.3467, 0.4742, 0.7044], ["O", 0.4015, 0.001, 0.684], ["O", 0.2742, 0.1017, 0.7766], ["Zr", 0.3682, 0.7374, 0.9022], ["O", 0.5541, 0.0773, 0.8757], ["O", 0.4456, 0.4067, 0.6117], ["O", 0.0252, 0.0934, 0.8072], ["O", 0.6258, 0.0732, 0.9775], ["O", 0.4871, 0.7222, 0.5706], ["O", 0.5607, 0.7744, 0.7008], ["O", 0.3809, 0.5707, 0.9302], ["Zr", 0.8428, 0.894, 0.5582], ["Zr", 0.7354, 0.106, 0.6518], ["Zr", 0.1417, 0.9916, 0.771], ["O", 0.2923, 0.0928, 0.8629], ["Zr", 0.2946, 0.2073, 0.922], ["Zr", 0.0939, 0.8732, 0.8891], ["O", 0.8384, 0.5767, 0.947]]}, "structure_after_r2scan": {"lattice_angstrom": [[11.336, 0.0, 0.0], [0.0, 11.336, 0.0], [0.0, 0.0, 30.45]], "sites_fractional": [["Ga", 0.9613, 0.9514, 0.4679], ["Ga", 0.2447, 0.2522, 0.4621], ["Ga", 0.9448, 0.4704, 0.4705], ["Ga", 0.2346, 0.7406, 0.4763], ["Ga", 0.536, 0.03, 0.4599], ["Ga", 0.7386, 0.2485, 0.4583], ["Ga", 0.4802, 0.4802, 0.4667], ["Ga", 0.735, 0.7503, 0.4587], ["As", 0.1053, 0.3764, 0.4236], ["As", 0.3696, 0.1189, 0.4198], ["As", 0.117, 0.8615, 0.4231], ["As", 0.3721, 0.6315, 0.4252], ["As", 0.6128, 0.3755, 0.416], ["As", 0.8776, 0.1168, 0.422], ["As", 0.6209, 0.8799, 0.4133], ["As", 0.8697, 0.6209, 0.4197], ["Ga", 0.9976, 0.2462, 0.3734], ["Ga", 0.244, 0.9917, 0.374], ["Ga", 0.9981, 0.7439, 0.3726], ["Ga", 0.2456, 0.5025, 0.3767], ["Ga", 0.4923, 0.2454, 0.3714], ["Ga", 0.7536, 0.0024, 0.3711], ["Ga", 0.4931, 0.7464, 0.3726], ["Ga", 0.7459, 0.4978, 0.3721], ["As", 0.125, 0.125, 0.3258], ["As", 0.375, 0.375, 0.3258], ["As", 0.125, 0.625, 0.3258], ["As", 0.375, 0.875, 0.3258], ["As", 0.625, 0.125, 0.3258], ["As", 0.875, 0.375, 0.3258], ["As", 0.625, 0.625, 0.3258], ["As", 0.875, 0.875, 0.3258], ["Ga", 0.0, 0.0, 0.2792], ["Ga", 0.25, 0.25, 0.2792], ["Ga", 0.0, 0.5, 0.2792], ["Ga", 0.25, 0.75, 0.2792], ["Ga", 0.5, 0.0, 0.2792], ["Ga", 0.75, 0.25, 0.2792], ["Ga", 0.5, 0.5, 0.2792], ["Ga", 0.75, 0.75, 0.2792], ["As", 0.125, 0.375, 0.2327], ["As", 0.375, 0.125, 0.2327], ["As", 0.125, 0.875, 0.2327], ["As", 0.375, 0.625, 0.2327], ["As", 0.625, 0.375, 0.2327], ["As", 0.875, 0.125, 0.2327], ["As", 0.625, 0.875, 0.2327], ["As", 0.875, 0.625, 0.2327], ["Ga", 0.0, 0.25, 0.1861], ["Ga", 0.25, 0.0, 0.1861], ["Ga", 0.0, 0.75, 0.1861], ["Ga", 0.25, 0.5, 0.1861], ["Ga", 0.5, 0.25, 0.1861], ["Ga", 0.75, 0.0, 0.1861], ["Ga", 0.5, 0.75, 0.1861], ["Ga", 0.75, 0.5, 0.1861], ["As", 0.125, 0.125, 0.1396], ["As", 0.375, 0.375, 0.1396], ["As", 0.125, 0.625, 0.1396], ["As", 0.375, 0.875, 0.1396], ["As", 0.625, 0.125, 0.1396], ["As", 0.875, 0.375, 0.1396], ["As", 0.625, 0.625, 0.1396], ["As", 0.875, 0.875, 0.1396], ["Ga", 0.0041, 0.9989, 0.0921], ["Ga", 0.252, 0.2544, 0.0915], ["Ga", 0.0082, 0.4962, 0.091], ["Ga", 0.2512, 0.7461, 0.0895], ["Ga", 0.4959, 0.0031, 0.0948], ["Ga", 0.7524, 0.255, 0.0921], ["Ga", 0.5006, 0.4936, 0.089], ["Ga", 0.7538, 0.7468, 0.0959], ["As", 0.1393, 0.3819, 0.0417], ["As", 0.3967, 0.1425, 0.0464], ["As", 0.1352, 0.8857, 0.0397], ["As", 0.3629, 0.6057, 0.0414], ["As", 0.6406, 0.3754, 0.0376], ["As", 0.883, 0.1327, 0.0478], ["As", 0.6175, 0.8658, 0.0543], ["As", 0.8886, 0.6399, 0.0476], ["Ga", 0.034, 0.2345, 0.0001], ["Ga", 0.2602, 0.0372, 0.0002], ["Ga", 0.9687, 0.7977, 0.9987], ["Ga", 0.2642, 0.4835, 0.9754], ["Ga", 0.5524, 0.2176, 0.9881], ["Ga", 0.7379, 0.003, 0.0157], ["Ga", 0.5118, 0.7255, 0.0081], ["Ga", 0.7551, 0.5384, 0.9992], ["O", 0.3651, 0.0518, 0.9495], ["O", 0.5798, 0.2808, 0.743], ["Zr", 0.9953, 0.5877, 0.9139], ["O", 0.8763, 0.4619, 0.6998], ["O", 0.6223, 0.3358, 0.8407], ["Zr", 0.7099, 0.3962, 0.7279], ["O", 0.3275, 0.7072, 0.6753], ["O", 0.4218, 0.8825, 0.8781], ["O", 0.008, 0.9447, 0.5261], ["O", 0.2116, 0.2109, 0.5199], ["Zr", 0.5963, 0.1102, 0.5564], ["Zr", 0.8429, 0.0991, 0.7736], ["Zr", 0.4228, 0.0099, 0.8324], ["O", 0.1657, 0.5347, 0.6312], ["O", 0.0992, 0.3098, 0.7877], ["Zr", 0.1577, 0.7091, 0.803], ["O", 0.7827, 0.7096, 0.7329], ["Zr", 0.9646, 0.1939, 0.8953], ["Zr", 0.6732, 0.6589, 0.914], ["Zr", 0.4615, 0.5869, 0.7058], ["O", 0.0637, 0.0645, 0.602], ["Zr", 0.5167, 0.9534, 0.9315], ["O", 0.1356, 0.2409, 0.8804], ["Zr", 0.0944, 0.2166, 0.5704], ["Zr", 0.9285, 0.6123, 0.7344], ["Zr", 0.4894, 0.6507, 0.8121], ["O", 0.9566, 0.2744, 0.9501], ["Zr", 0.1776, 0.4105, 0.7455], ["O", 0.6454, 0.4845, 0.9011], ["O", 0.6402, 0.6464, 0.4884], ["O", 0.1359, 0.885, 0.6506], ["O", 0.084, 0.6853, 0.8652], ["O", 0.3146, 0.365, 0.7828], ["Zr", 0.9353, 0.3064, 0.6748], ["O", 0.9626, 0.4997, 0.5324], ["O", 0.5191, 0.9659, 0.5153], ["O", 0.626, 0.7579, 0.7975], ["O", 0.2894, 0.9743, 0.5919], ["Zr", 0.385, 0.1041, 0.6293], ["O", 0.965, 0.7212, 0.7878], ["O", 0.3358, 0.3424, 0.953], ["O", 0.4418, 0.1729, 0.7974], ["O", 0.6947, 0.2661, 0.5679], ["Zr", 0.4897, 0.355, 0.7976], ["O", 0.5974, 0.4811, 0.6782], ["O", 0.4515, 0.8025, 0.9588], ["Zr", 0.6892, 0.8552, 0.7187], ["Zr", 0.7838, 0.4546, 0.8489], ["Zr", 0.367, 0.843, 0.72], ["O", 0.8809, 0.8653, 0.8598], ["O", 0.6381, 0.1426, 0.4883], ["O", 0.9497, 0.8613, 0.6032], ["O", 0.8952, 0.1348, 0.6562], ["O", 0.2065, 0.4018, 0.568], ["Zr", 0.1576, 0.7069, 0.655], ["Zr", 0.6152, 0.6222, 0.5515], ["O", 0.313, 0.6929, 0.8384], ["Zr", 0.6752, 0.188, 0.8724], ["O", 0.6283, 0.6357, 0.9805], ["Zr", 0.8462, 0.3554, 0.5562], ["O", 0.7129, 0.1167, 0.8144], ["O", 0.8343, 0.2809, 0.8627], ["O", 0.7022, 0.4864, 0.5857], ["Zr", 0.1155, 0.5567, 0.5611], ["O", 0.4961, 0.4759, 0.5281], ["O", 0.6274, 0.049, 0.7087], ["O", 0.1383, 0.882, 0.8259], ["O", 0.0076, 0.6913, 0.6869], ["O", 0.2626, 0.8466, 0.5222], ["O", 0.1134, 0.3363, 0.6884], ["O", 0.0093, 0.0165, 0.9098], ["O", 0.5671, 0.1803, 0.6282], ["O", 0.7872, 0.4765, 0.7822], ["O", 0.826, 0.8649, 0.4884], ["O", 0.4571, 0.4921, 0.841], ["O", 0.9711, 0.3397, 0.609], ["O", 0.7786, 0.643, 0.8585], ["O", 0.7909, 0.9278, 0.67], ["O", 0.3619, 0.361, 0.4783], ["Zr", 0.2335, 0.2313, 0.8201], ["O", 0.9907, 0.0062, 0.7235], ["O", 0.1346, 0.7231, 0.5874], ["Zr", 0.8044, 0.7755, 0.8107], ["O", 0.9717, 0.7767, 0.9365], ["O", 0.2457, 0.2215, 0.6155], ["O", 0.6747, 0.8526, 0.9205], ["O", 0.9473, 0.2249, 0.5356], ["O", 0.839, 0.248, 0.7351], ["O", 0.7351, 0.7501, 0.5646], ["O", 0.3862, 0.2174, 0.6852], ["Zr", 0.6078, 0.3695, 0.6225], ["O", 0.1997, 0.8323, 0.748], ["Zr", 0.4178, 0.8773, 0.5584], ["O", 0.7852, 0.9249, 0.7693], ["Zr", 0.3669, 0.3444, 0.545], ["O", 0.5593, 0.2665, 0.9296], ["O", 0.4448, 0.9495, 0.7685], ["O", 0.8501, 0.9104, 0.9861], ["Zr", 0.8372, 0.9314, 0.9189], ["O", 0.178, 0.6112, 0.5061], ["O", 0.3851, 0.6796, 0.758], ["Zr", 0.4709, 0.4163, 0.9033], ["O", 0.112, 0.5686, 0.7597], ["O", 0.162, 0.1503, 0.9729], ["O", 0.4376, 0.1903, 0.5589], ["O", 0.7381, 0.2975, 0.6621], ["O", 0.7949, 0.0988, 0.9104], ["O", 0.3661, 0.2968, 0.8683], ["O", 0.5104, 0.9864, 0.5992], ["Zr", 0.9762, 0.9703, 0.6573], ["Zr", 0.2628, 0.3854, 0.6437], ["Zr", 0.4681, 0.1223, 0.7309], ["Zr", 0.1288, 0.9041, 0.5746], ["O", 0.9485, 0.4732, 0.8697], ["O", 0.8154, 0.3731, 0.4881], ["O", 0.127, 0.5378, 0.9501], ["O", 0.543, 0.5121, 0.7618], ["O", 0.2205, 0.8247, 0.9246], ["O", 0.5255, 0.6837, 0.8795], ["O", 0.7434, 0.0286, 0.5862], ["O", 0.3244, 0.4677, 0.6997], ["O", 0.3892, 0.993, 0.6845], ["O", 0.2347, 0.1022, 0.771], ["Zr", 0.3544, 0.723, 0.9048], ["O", 0.546, 0.0614, 0.8771], ["O", 0.4265, 0.3997, 0.611], ["O", 0.9876, 0.0829, 0.8092], ["O", 0.6169, 0.0632, 0.9776], ["O", 0.477, 0.7175, 0.5704], ["O", 0.5384, 0.7665, 0.7025], ["O", 0.3748, 0.556, 0.9323], ["Zr", 0.8309, 0.8893, 0.5578], ["Zr", 0.718, 0.099, 0.6529], ["Zr", 0.1081, 0.988, 0.7719], ["O", 0.283, 0.0817, 0.8606], ["Zr", 0.279, 0.196, 0.9195], ["Zr", 0.0854, 0.8629, 0.889], ["O", 0.8318, 0.5748, 0.9461]]}, "definitions": "The barrier for holes is the channel's valence edge less the insulator's, and that for electrons is the insulator's conduction edge less the channel's. By our own rule, the glass's valence edge passes over one filled level for every 20 anions, which in oxides usually puts it 0.2 to 0.7 eV under the highest, and with nitrogen can put it further. Its conduction edge passes over up to as many empty levels that are spread over fewer than ten atoms.", "run_times": ["r²SCAN and HSE06 on the channel's crystal in our DFT code (8 atoms): 46 s on 16 vCPUs (Intel Xeon).", "melt, quench and vibrations of the glass with PET-MAD, 6 runs (99 atoms): 888 to 1,535 s each on 4 vCPUs (AMD EPYC, Intel Xeon).", "r²SCAN relaxation of the glass in our DFT code, 6 runs (99 atoms): 70 to 394 s each on 16 vCPUs (AMD EPYC, Intel Xeon).", "levels of the glass in our DFT code, once with HSE06 and twice with dielectric-dependent PBE0, 6 runs (99 atoms): 195 to 486 s each on 16 vCPUs (AMD EPYC, Intel Xeon).", "melt and quench of the insulator on the channel with PET-MAD, 10 runs (226 atoms): 522 to 1,272 s each on 16 vCPUs (AMD EPYC, Intel Xeon).", "r²SCAN relaxation of the stack in our DFT code, 10 runs (226 atoms): 233 to 389 s each on 16 vCPUs (AMD EPYC, Intel Xeon)."]}